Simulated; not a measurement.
{"formula": "MgZn7O8", "space_group": "Cm", "property": "core-level shift in X-ray photoemission", "of": {"line": "Zn 2p", "reference": "zinc, in space group 194"}, "method": {"name": "r²SCAN without spin–orbit coupling, with a core electron taken out of one atom in a supercell of 64 atoms, and the valence electrons relaxed (ΔSCF). Our own script subtracts the reference crystal's result", "program": "VASP 6.6.1, with our DFT code and pydefect 0.10.1 for a charged supercell's images", "known_error": "In our tests on 16 lines of oxides with a gap, 11 shifts were 0.4 to 1.5 eV above the measured ones, by 1.1 on average, and the others, which were Ti's and those of the narrow-gap Bi₂O₂Se, were up to 0.8 below them."}, "notes": ["The hole leaves the supercell charged. The screening part includes a correction of +0.56 eV for its periodic images, with the electrons' permittivity of 4.0 to 4.1 that our DFT code gives in r²SCAN.", "Counted from the valence band's top, as the known error's measurements of such crystals are too, a shift tells as much of that top as of the atom's charge. Counted from the Fermi level, as most spectra are, the line would lie higher by up to that top's real distance from the conduction band. The top is r²SCAN's, whose error differs between kinds of state, so a small shift between two crystals with unlike tops may be the functional's.", "The sites of Zn are numbered as the structure lists them, and a value without a site is the mean over its atoms.", "A positive shift is a higher binding energy than the reference's. The initial-state part is from the level's depth in the ground state, and the screening part is positive where the hole is screened less well than in the reference. Satellites, vibrations and surfaces are left out.", "The level's depth is from the crystal's own cell, and the screening part from two runs of the supercell with the same settings, with the hole and without. There the hole's atom is a species of its own, and the others may have softer PAW files.", "The reference was calculated at its measured structure.", "The remaining notes are on the crystal's structure and ground state.", "The gap of an oxide of Zn, Cd, In or tetravalent Sn in r²SCAN is often half the real one."], "structure": {"cell": {"a": 10.398, "b": 6.478, "c": 7.649, "beta": 132.82}, "sites": [["Mg", "2a", 0, 0, 0], ["Zn", "2a", 0.0854, 0, 0.6678], ["Zn", "2a", 0.5023, 0, 0.0019], ["Zn", "2a", 0.5832, 0, 0.6656], ["Zn", "4b", 0.2499, 0.2514, 0.4994], ["Zn", "4b", 0.3349, 0.2482, 0.167], ["O", "2a", 0.1894, 0, 0.9999], ["O", "2a", 0.2754, 0, 0.6672], ["O", "2a", 0.6926, 0, 0.0006], ["O", "2a", 0.775, 0, 0.6682], ["O", "4b", 0.0245, 0.2493, 0.166], ["O", "4b", 0.441, 0.2505, 0.5001]], "relaxed_in": "r²SCAN", "starting_structure": "an ordered model of a disordered alloy, made by putting other elements into a structure from the Materials Project or the Crystallography Open Database and relaxing it with the learned potential PET-OMat"}, "values": {"binding_energy_from_the_valence_band_top_eV": 1019.85, "binding_energy_shift_eV": -1.95, "initial_state_part_eV": -4.04, "screening_part_eV": 2.09, "binding_energy_from_the_valence_band_top_by_site_eV": {"Zn1": 1019.85, "Zn2": 1019.86, "Zn3": 1019.83, "Zn4": 1019.85, "Zn5": 1019.85}, "binding_energy_shift_by_site_eV": {"Zn1": -1.95, "Zn2": -1.94, "Zn3": -1.97, "Zn4": -1.95, "Zn5": -1.95}, "initial_state_part_by_site_eV": {"Zn1": -4.04, "Zn2": -4.03, "Zn3": -4.05, "Zn4": -4.04, "Zn5": -4.04}, "screening_part_by_site_eV": {"Zn1": 2.09, "Zn2": 2.09, "Zn3": 2.08, "Zn4": 2.09, "Zn5": 2.09}, "counted_from": "the valence band's top", "reference_counted_from": "the Fermi level"}, "ground_state": {"method": "r²SCAN", "program": "our DFT code", "energy_above_hull_meV_per_atom": 12, "magnetic_order": "none"}, "run_times": {"this_property": ["Our DFT code, r²SCAN DFPT permittivity and Born charges with their ground state (16 atoms, 100 k-points, further k-points of its own for the field's response): 2.1 min on 16 vCPUs (AMD EPYC).", "pydefect, image-charge correction: 2 s on 4 vCPUs (Intel Xeon).", "Its runs, timed or not, include those on its reference."]}}